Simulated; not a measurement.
{"formula": "C11H20AuClN2", "space_group": "C2/c", "property": "effective masses", "method": {"name": "r²SCAN+rVV10 without spin–orbit coupling or phonons, as the bare bands' conductivity masses, averaged over each edge's carriers at 300 K", "program": "The DFT code and BoltzTraP2 26.3.1"}, "notes": ["A carrier's mass is the harmonic mean over directions.", "The distance to the next band is the least at one k-point, among the states within 0.1 eV of the edge.", "A density-of-states mass gives the effective density of states at 300 K, and can lie under the conductivity mass where a band isn't parabolic.", "Spin–orbit coupling on its heavy atoms can change the masses markedly.", "Coordinates of k are in the reciprocal axes of the conventional cell.", "The remaining notes are on the crystal's structure and ground state.", "In a crystal of molecules, the gap in r²SCAN+rVV10 was typically 35 to 45% narrower than by G₀W₀ in our tests.", "With spin–orbit coupling a gap in r²SCAN+rVV10 is usually too narrow, so it needn't be nearer the real one than the gap without."], "structure": {"cell": {"a": 11.078, "b": 11.482, "c": 10.764, "beta": 106.64}, "sites": [["N", "8f", 0.09, 0.0257, 0.3243], ["H", "8f", 0.1127, 0.2125, 0.3431], ["H", "8f", 0.1102, 0.0177, 0.0752], ["H", "8f", 0.1083, 0.1532, 0.9948], ["H", "8f", 0.1295, 0.3828, 0.0581], ["H", "8f", 0.1311, 0.4385, 0.4436], ["H", "8f", 0.1894, 0.4496, 0.2117], ["H", "8f", 0.1855, 0.359, 0.5895], ["H", "8f", 0.2331, 0.1496, 0.532], ["H", "8f", 0.2488, 0.1039, 0.1087], ["H", "8f", 0.2335, 0.1744, 0.8299], ["Au", "4e", 0, 0.7817, 0.25], ["C", "4e", 0, 0.9543, 0.25], ["C", "8f", 0.0562, 0.1402, 0.2964], ["C", "8f", 0.1651, 0.0764, 0.0328], ["C", "8f", 0.2062, 0.0141, 0.9265], ["C", "8f", 0.2156, 0.4058, 0.1334], ["C", "8f", 0.2154, 0.4076, 0.5162], ["Cl", "4e", 0, 0.5825, 0.25]], "relaxed_in": "r²SCAN+rVV10", "starting_structure": "a measured one from the Crystallography Open Database"}, "values": {"electron_mass_mₑ": 14, "electron_masses_by_direction_mₑ": {"at 4° from [101]": 12, "along b": 14, "at 5° from [10−1]": 16}, "electron_density_of_states_mass_mₑ": 12, "effective_density_of_conduction_states_at_300_K_per_cm3": 1e+21, "conduction_bottom_at": "near k = (0.08, 0.06, −0.25)", "distance_to_the_next_conduction_band_eV": 0.0, "hole_mass_mₑ": 14, "hole_masses_by_direction_mₑ": {"along b": 13, "at 15° from [10−1]": 13, "at 17° from [101]": 17}, "hole_density_of_states_mass_mₑ": 8.4, "effective_density_of_valence_states_at_300_K_per_cm3": 6.1e+20, "valence_top_at": "zone-boundary point k = (0, 1, 0)", "distance_to_the_next_valence_band_eV": 0.0}, "ground_state": {"method": "r²SCAN+rVV10", "program": "dft", "energy_above_hull_meV_per_atom": 125, "magnetic_order": "none"}, "notes_on_the_results": {"on_the_method": {"known_error": "We have no test on crystals of molecules or on bands as narrow as its electrons' and holes', whose masses depend strongly on the functional, and whose real carriers often hop as small polarons."}}, "run_times": {"this_property": ["r²SCAN+rVV10 single point with band energies, 6 runs (70 atoms, 18 k-points): from 7 s (bands at 1 k-point) to 2.1 min (bands at 320 k-points) on 16 vCPUs, summing to 4.7 min.", "BoltzTraP2, band interpolation and Boltzmann transport (70 atoms, 6 bands, 181 irreducible k-points): 4 s on 4 vCPUs (AMD EPYC).", "Together these used 75 vCPU-minutes."]}}